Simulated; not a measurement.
{"material": "YSb on diamond(001)", "family": "contacts to diamond", "design": {"semiconductor": "diamond", "face": "(001)", "contact": "YSb", "termination": null}, "name": "YSb on diamond(001)", "semiconductor": "diamond", "semiconductor_face": "(001)", "contact": "YSb", "contact_structure": "rock salt", "contact_space_group": "Fm-3m", "spin": "none, so any magnetic order is left out", "terminating_element": null, "segregated_element": null, "method": "Periodic cells of alternating semiconductor and contact, each with two interfaces and its own orientation of the contact, which takes the strain. The learned potential PET-MAD chose each cell's endings and arrangement. Our DFT code then relaxed all but the semiconductor's middle in r²SCAN (PAW, 480 eV). A barrier joins r²SCAN's Fermi level to the bulk's HSE06 band edges through the electrostatic potential in that middle, with spin–orbit coupling in the valence edge. It and the interface energy are means of the cell's two interfaces. The interface energy is against the bulk semiconductor and the strained contact, whose strain energy is the learned potential's, at the chemical potentials given, which are in the middle of any range that is left free, and against the pure element for any added atoms. That with no reservoir has each cell at the potentials that favour it least, of those that the two crystals allow. A relaxation has settled once its forces are under 0.12 eV/Å and the next step promises under 0.03 eV, or once they are under 0.35 eV/Å and two steps have gained under 0.03 eV.", "check_against_measurements": {"summary": "This method failed its comparison with measurements on such contacts. Against published hole barriers of 38 contacts on bare or terminated diamond, it was 0.62 eV off (root mean square), and 0.31 eV too high on average. The difference between two contacts or terminations was 0.66 eV off, which ties with the 0.67 eV of predicting none. Compounds and interface energies are unchecked. That comparison came before terminated faces were made to keep their order, and a rerun of most of those cases was no better. The calculated gap is 5.30 eV, against a measured 5.47 (as quoted by Baumann and Nemanich, Journal of Applied Physics 83, 2072, 1998). So these values are this method's, and aren't known to be a real contact's.", "properties": {}}, "notes": ["with one cell, the barrier is that of the arrangement found, and another search could give a different one", "every interface is clean and at 0 K; the search lets the outer 3 to 4 Å of each crystal mix, which for a reactive metal can take up most or all of the contact, as that may be only 11 Å thick", "the search is short and can miss the lowest arrangement, and the barriers have no image lowering or band bending", "the k-mesh is shifted to leave out the zone's centre, so states at a band's very edge aren't sampled; a negative barrier means that the Fermi level lies in the band, and its size is rough", "VASP supplied the band edges' small steps from the k-mesh to the true extrema, and the spin–orbit shift"], "electron_barrier_eV": 4.53, "hole_barrier_eV": 0.77, "hse06_band_gap_eV": 5.3, "interface_energy_J_per_m2": 4.88, "interface_energy_with_no_reservoir_J_per_m2": 5.68, "values_are": "means over the cells", "cells_without_a_result": 0, "barrier_standard_error_eV": 0.14, "barrier_standard_error_is": "from the 0.14 eV by which such a contact's cells usually scatter", "chemical_potentials_against_the_elements_eV": {"C": 0.0, "Y": -1.42, "Sb": -1.42}, "cells": [{"contact_face": "(110)", "contact_strains_percent": [5.3, -0.7], "area_angstrom2": 57.1, "formula": "C180Sb12Y16", "electron_barrier_eV": 4.53, "hole_barrier_eV": 0.77, "interface_energy_J_per_m2": 4.88, "rough_electron_barriers_at_the_semiconductors_upper_and_lower_faces_from_the_field_in_its_middle_eV": [4.41, 4.65], "k_mesh": [4, 4, 1], "largest_force_eV_per_angstrom": 0.288, "relaxation_settled": true, "thickest_mixed_layer_angstrom": 0.0, "contact_atoms": 28, "contact_atoms_over_3.6_angstrom_from_the_semiconductors": 20, "structure_from_the_learned_potential": {"lattice_angstrom": [[-7.553, 0.0, 0.0], [-2.518, -7.553, 0.0], [-0.582, 0.428, 33.848]], "species": ["Y", "Y", "Sb", "Sb", "Sb", "Y", "Y", "Y", "C", "C", "C", "C", "C", "C", "C", "C", "C", "C", "C", "C", "C", "C", "C", "C", "C", "C", "C", "C", "C", "C", "C", "C", "C", "C", "C", "C", "C", "C", "C", "C", "C", "C", "C", "C", "C", "C", "C", "C", "C", "C", "C", "C", "C", "C", "C", "C", "C", "C", "C", "C", "C", "C", "C", "C", "C", "C", "C", "C", "C", "C", "C", "C", "C", "C", "C", "C", "C", "C", "C", "C", "C", "C", "C", "C", "C", "C", "C", "C", "C", "C", "C", "C", "C", "C", "C", "C", "C", "C", "C", "C", "C", "C", "C", "C", "C", "C", "C", "C", "C", "C", "C", "C", "C", "C", "C", "C", "C", "C", "C", "C", "C", "C", "C", "C", "C", "C", "C", "C", "C", "C", "C", "C", "C", "C", "C", "C", "C", "C", "C", "C", "C", "C", "C", "C", "C", "C", "C", "C", "C", "C", "C", "C", "C", "C", "C", "C", "C", "C", "C", "C", "C", "C", "C", "C", "C", "C", "C", "C", "C", "C", "C", "C", "C", "C", "C", "C", "C", "C", "C", "C", "C", "C", "C", "C", "C", "C", "C", "C", "Y", "Y", "Y", "Sb", "Sb", "Sb", "Y", "Y", "Y", "Y", "Sb", "Sb", "Y", "Y", "Sb", "Sb", "Y", "Y", "Sb", "Sb"], "cartesian_positions_angstrom": [[-5.553, -2.592, -14.283], [-3.07, -6.424, -14.172], [-2.996, -0.892, -14.006], [-7.97, -4.522, -13.819], [-9.915, -7.278, -11.393], [-1.337, -2.697, -11.254], [-4.24, -0.267, -11.255], [-5.864, -4.815, -11.237], [-7.568, -1.306, -9.85], [-2.518, -4.205, -9.765], [-2.527, -0.861, -9.753], [-5.054, -6.67, -9.752], [-7.537, -4.221, -9.729], [-5.048, -1.748, -9.724], [-7.527, -5.884, -9.724], [-2.517, -5.839, -9.715], [-5.02, -3.337, -9.724], [-1.254, -1.186, -8.968], [-6.324, -1.334, -8.977], [-3.795, -6.273, -8.926], [-3.761, -3.769, -8.932], [-8.808, -3.881, -8.915], [-8.792, -6.194, -8.915], [-3.772, -1.26, -8.9], [-6.294, -3.797, -8.89], [-6.293, -6.292, -8.874], [-8.791, -7.548, -8.083], [-1.267, -2.529, -8.067], [-3.731, -7.524, -8.001], [-3.853, -5.019, -8.002], [-3.695, -2.524, -8.01], [-3.844, -0.003, -7.986], [-6.37, -2.533, -7.999], [-6.231, -5.037, -7.966], [-8.804, -5.041, -7.919], [-10.05, -7.548, -7.143], [-5.037, -2.525, -7.139], [-5.038, -7.545, -7.129], [-7.582, -2.519, -7.123], [-5.056, -0.006, -7.114], [-2.493, -2.523, -7.127], [-2.537, -5.028, -7.109], [-5.037, -5.032, -7.079], [-7.537, -5.036, -7.082], [-2.507, -1.255, -6.241], [-5.032, -3.768, -6.215], [-7.559, -1.254, -6.24], [-5.042, -1.272, -6.232], [-2.515, -3.774, -6.218], [-7.555, -3.772, -6.216], [-7.557, -6.298, -6.212], [-2.514, -6.293, -6.234], [-5.031, -6.299, -6.212], [-1.26, -1.25, -5.343], [-6.294, -3.769, -5.331], [-3.772, -1.258, -5.346], [-3.775, -3.769, -5.331], [-1.256, -3.779, -5.331], [-6.302, -1.267, -5.347], [-8.815, -6.294, -5.332], [-3.769, -6.302, -5.335], [-6.294, -6.3, -5.334], [-8.812, -7.559, -4.452], [-1.258, -2.515, -4.452], [-3.776, -2.516, -4.45], [-6.295, -2.516, -4.445], [-6.294, -7.551, -4.45], [-3.776, -5.037, -4.448], [-1.258, 0.001, -4.447], [-6.295, -5.037, -4.446], [-8.814, -5.036, -4.447], [-2.518, -5.036, -3.561], [-2.518, -2.518, -3.561], [-7.553, -5.036, -3.561], [-7.553, -2.518, -3.561], [-7.553, 0.0, -3.561], [-5.036, -5.036, -3.561], [-5.036, -2.518, -3.561], [-5.036, 0.0, -3.561], [-2.518, 0.0, -3.561], [-2.518, -3.777, -2.67], [-2.518, -1.259, -2.67], [-7.553, -3.777, -2.67], [-7.553, -1.259, -2.67], [-2.518, -6.294, -2.67], [-5.036, -3.777, -2.67], [-5.036, -1.259, -2.67], [-7.553, -6.294, -2.67], [-5.036, -6.294, -2.67], [-8.812, -6.294, -1.78], [-1.259, -3.777, -1.78], [-6.294, -6.294, -1.78], [-6.294, -3.777, -1.78], [-6.294, -1.259, -1.78], [-3.777, -6.294, -1.78], [-3.777, -3.777, -1.78], [-3.777, -1.259, -1.78], [-1.259, -1.259, -1.78], [-8.812, -5.036, -0.89], [-1.259, -2.518, -0.89], [-6.294, -5.036, -0.89], [-6.294, -2.518, -0.89], [-6.294, 0.0, -0.89], [-3.777, -5.036, -0.89], [-3.777, -2.518, -0.89], [-3.777, 0.0, -0.89], [-1.259, 0.0, -0.89], [-7.553, -7.553, 0.0], [-7.553, -5.036, 0.0], [-5.036, -7.553, 0.0], [-5.036, -5.036, 0.0], [-5.036, -2.518, 0.0], [-2.518, -7.553, 0.0], [-2.518, -5.036, 0.0], [-2.518, -2.518, 0.0], [-7.553, -2.518, 0.0], [-7.553, -6.294, 0.89], [-7.553, -3.777, 0.89], [-5.036, -6.294, 0.89], [-5.036, -3.777, 0.89], [-5.036, -1.259, 0.89], [-2.518, -6.294, 0.89], [-2.518, -3.777, 0.89], [-2.518, -1.259, 0.89], [-7.553, -1.259, 0.89], [-3.777, -1.259, 1.78], [-6.294, -6.294, 1.78], [-1.259, -1.259, 1.78], [-3.777, -6.294, 1.78], [-3.777, -3.777, 1.78], [-6.294, -1.259, 1.78], [-8.812, -6.294, 1.78], [-8.812, -3.777, 1.78], [-6.294, -3.777, 1.78], [-6.294, -7.553, 2.67], [-6.294, -5.036, 2.67], [-3.777, -7.553, 2.67], [-3.777, -5.036, 2.67], [-3.777, -2.518, 2.67], [-8.812, -7.553, 2.67], [-8.812, -5.036, 2.67], [-1.259, -2.518, 2.67], [-6.294, -2.518, 2.67], [-2.518, -2.518, 3.561], [-2.518, 0.0, 3.561], [-7.553, -2.518, 3.561], [-2.518, -7.553, 3.561], [-2.518, -5.036, 3.561], [-5.036, -2.518, 3.561], [-7.553, -7.553, 3.561], [-7.553, -5.036, 3.561], [-5.036, -5.036, 3.561], [-2.535, -3.773, 4.428], [-5.031, -3.776, 4.424], [-7.538, -3.773, 4.439], [-2.505, -1.26, 4.455], [-7.567, -6.293, 4.46], [-7.572, -1.264, 4.458], [-5.045, -6.292, 4.459], [-2.502, -6.295, 4.464], [-5.042, -1.264, 4.472], [-1.267, -3.779, 5.254], [-3.737, -6.281, 5.32], [-3.837, -3.768, 5.324], [-6.357, -6.296, 5.338], [-6.362, -1.284, 5.34], [-6.221, -3.772, 5.33], [-3.707, -1.258, 5.348], [-1.276, -1.268, 5.392], [-8.795, -6.29, 5.407], [-6.293, -5.034, 6.238], [-8.796, -4.938, 6.236], [-1.265, -2.617, 6.243], [-3.792, -5.024, 6.239], [-3.776, -2.52, 6.251], [-3.772, -0.004, 6.254], [-6.301, -2.53, 6.268], [-6.307, -0.073, 6.296], [-3.77, -7.492, 6.294], [-2.522, -4.624, 7.031], [-7.555, -4.579, 7.045], [-5.037, -0.446, 7.083], [-5.034, -5.376, 7.093], [-2.518, -2.93, 7.084], [-5.032, -7.174, 7.102], [-5.052, -2.085, 7.097], [-7.556, -2.99, 7.066], [-7.549, -0.038, 7.14], [-1.219, -1.431, 8.578], [-4.096, -3.583, 8.646], [-6.657, -6.296, 8.628], [-2.183, -6.179, 8.741], [-8.624, -3.965, 11.071], [-3.55, -0.528, 11.118], [-3.633, -6.03, 11.449], [-6.164, -2.183, 11.463], [-7.374, -5.964, 13.243], [-2.317, -2.254, 13.4], [-7.361, -0.301, 13.444], [-4.882, -4.088, 13.401], [-3.623, -5.957, 15.527], [-6.096, -2.199, 15.545], [-3.601, -0.305, 15.525], [-8.599, -4.15, 15.536], [-7.361, -6.002, 17.745], [-2.301, -2.266, 17.695], [-7.405, -0.283, 17.651], [-4.862, -4.095, 17.676]]}, "structure_relaxed_in_r2scan": {"lattice_angstrom": [[-7.553, 0.0, 0.0], [-2.518, -7.553, 0.0], [-0.782, 0.54, 33.891]], "species": ["Y", "Y", "Sb", "Sb", "Sb", "Y", "Y", "Y", "C", "C", "C", "C", "C", "C", "C", "C", "C", "C", "C", "C", "C", "C", "C", "C", "C", "C", "C", "C", "C", "C", "C", "C", "C", "C", "C", "C", "C", "C", "C", "C", "C", "C", "C", "C", "C", "C", "C", "C", "C", "C", "C", "C", "C", "C", "C", "C", "C", "C", "C", "C", "C", "C", "C", "C", "C", "C", "C", "C", "C", "C", "C", "C", "C", "C", "C", "C", "C", "C", "C", "C", "C", "C", "C", "C", "C", "C", "C", "C", "C", "C", "C", "C", "C", "C", "C", "C", "C", "C", "C", "C", "C", "C", "C", "C", "C", "C", "C", "C", "C", "C", "C", "C", "C", "C", "C", "C", "C", "C", "C", "C", "C", "C", "C", "C", "C", "C", "C", "C", "C", "C", "C", "C", "C", "C", "C", "C", "C", "C", "C", "C", "C", "C", "C", "C", "C", "C", "C", "C", "C", "C", "C", "C", "C", "C", "C", "C", "C", "C", "C", "C", "C", "C", "C", "C", "C", "C", "C", "C", "C", "C", "C", "C", "C", "C", "C", "C", "C", "C", "C", "C", "C", "C", "C", "C", "C", "C", "C", "C", "Y", "Y", "Y", "Sb", "Sb", "Sb", "Y", "Y", "Y", "Y", "Sb", "Sb", "Y", "Y", "Sb", "Sb", "Y", "Y", "Sb", "Sb"], "cartesian_positions_angstrom": [[-5.274, -2.638, -14.387], [-2.697, -6.616, -14.228], [-2.749, -0.983, -14.013], [-7.654, -4.535, -13.84], [-9.932, -7.252, -11.398], [-1.345, -2.71, -11.283], [-4.171, -0.226, -11.315], [-5.8, -4.789, -11.225], [-7.575, -1.316, -9.845], [-2.525, -4.202, -9.78], [-2.523, -0.876, -9.767], [-5.057, -6.651, -9.769], [-7.534, -4.207, -9.737], [-5.04, -1.736, -9.742], [-7.527, -5.903, -9.744], [-2.512, -5.848, -9.705], [-5.015, -3.316, -9.704], [-1.251, -1.198, -8.963], [-6.323, -1.325, -8.988], [-3.79, -6.269, -8.929], [-3.759, -3.772, -8.934], [-8.81, -3.878, -8.916], [-8.797, -6.204, -8.915], [-3.768, -1.262, -8.911], [-6.298, -3.793, -8.888], [-6.29, -6.297, -8.873], [-8.798, -7.547, -8.091], [-1.266, -2.532, -8.076], [-3.734, -7.523, -8.016], [-3.844, -5.02, -8.007], [-3.697, -2.52, -8.014], [-3.836, -0.006, -8.001], [-6.359, -2.536, -8.005], [-6.231, -5.04, -7.974], [-8.802, -5.04, -7.929], [-10.051, -7.546, -7.149], [-5.034, -2.521, -7.146], [-5.033, -7.546, -7.135], [-7.58, -2.521, -7.131], [-5.056, -0.004, -7.132], [-2.489, -2.518, -7.128], [-2.534, -5.034, -7.109], [-5.033, -5.033, -7.082], [-7.535, -5.038, -7.091], [-2.507, -1.252, -6.242], [-5.03, -3.764, -6.226], [-7.552, -1.254, -6.248], [-5.046, -1.267, -6.246], [-2.518, -3.776, -6.229], [-7.555, -3.776, -6.223], [-7.558, -6.3, -6.223], [-2.514, -6.294, -6.232], [-5.033, -6.3, -6.22], [-1.254, -1.254, -5.349], [-6.293, -3.769, -5.34], [-3.776, -1.257, -5.351], [-3.774, -3.767, -5.338], [-1.26, -3.775, -5.338], [-6.297, -1.266, -5.347], [-8.814, -6.292, -5.334], [-3.772, -6.303, -5.339], [-6.296, -6.301, -5.338], [-8.814, -7.556, -4.453], [-1.259, -2.515, -4.453], [-3.776, -2.514, -4.452], [-6.295, -2.519, -4.45], [-6.295, -7.554, -4.451], [-3.776, -5.035, -4.452], [-1.257, -0.002, -4.45], [-6.294, -5.035, -4.452], [-8.812, -5.031, -4.447], [-2.518, -5.036, -3.561], [-2.518, -2.518, -3.561], [-7.553, -5.036, -3.561], [-7.553, -2.518, -3.561], [-7.553, 0.0, -3.561], [-5.036, -5.036, -3.561], [-5.036, -2.518, -3.561], [-5.036, 0.0, -3.561], [-2.518, 0.0, -3.561], [-2.518, -3.777, -2.67], [-2.518, -1.259, -2.67], [-7.553, -3.777, -2.67], [-7.553, -1.259, -2.67], [-2.518, -6.294, -2.67], [-5.036, -3.777, -2.67], [-5.036, -1.259, -2.67], [-7.553, -6.294, -2.67], [-5.036, -6.294, -2.67], [-8.812, -6.294, -1.78], [-1.259, -3.777, -1.78], [-6.294, -6.294, -1.78], [-6.294, -3.777, -1.78], [-6.294, -1.259, -1.78], [-3.777, -6.294, -1.78], [-3.777, -3.777, -1.78], [-3.777, -1.259, -1.78], [-1.259, -1.259, -1.78], [-8.812, -5.036, -0.89], [-1.259, -2.518, -0.89], [-6.294, -5.036, -0.89], [-6.294, -2.518, -0.89], [-6.294, 0.0, -0.89], [-3.777, -5.036, -0.89], [-3.777, -2.518, -0.89], [-3.777, 0.0, -0.89], [-1.259, 0.0, -0.89], [-7.553, -7.553, 0.0], [-7.553, -5.036, 0.0], [-5.036, -7.553, 0.0], [-5.036, -5.036, 0.0], [-5.036, -2.518, 0.0], [-2.518, -7.553, 0.0], [-2.518, -5.036, 0.0], [-2.518, -2.518, 0.0], [-7.553, -2.518, 0.0], [-7.553, -6.294, 0.89], [-7.553, -3.777, 0.89], [-5.036, -6.294, 0.89], [-5.036, -3.777, 0.89], [-5.036, -1.259, 0.89], [-2.518, -6.294, 0.89], [-2.518, -3.777, 0.89], [-2.518, -1.259, 0.89], [-7.553, -1.259, 0.89], [-3.777, -1.259, 1.78], [-6.294, -6.294, 1.78], [-1.259, -1.259, 1.78], [-3.777, -6.294, 1.78], [-3.777, -3.777, 1.78], [-6.294, -1.259, 1.78], [-8.812, -6.294, 1.78], [-8.812, -3.777, 1.78], [-6.294, -3.777, 1.78], [-6.294, -7.553, 2.67], [-6.294, -5.036, 2.67], [-3.777, -7.553, 2.67], [-3.777, -5.036, 2.67], [-3.777, -2.518, 2.67], [-8.812, -7.553, 2.67], [-8.812, -5.036, 2.67], [-1.259, -2.518, 2.67], [-6.294, -2.518, 2.67], [-2.518, -2.518, 3.561], [-2.518, 0.0, 3.561], [-7.553, -2.518, 3.561], [-2.518, -7.553, 3.561], [-2.518, -5.036, 3.561], [-5.036, -2.518, 3.561], [-7.553, -7.553, 3.561], [-7.553, -5.036, 3.561], [-5.036, -5.036, 3.561], [-2.537, -3.775, 4.426], [-5.03, -3.776, 4.421], [-7.537, -3.774, 4.431], [-2.503, -1.263, 4.46], [-7.571, -6.292, 4.464], [-7.572, -1.263, 4.463], [-5.038, -6.29, 4.468], [-2.5, -6.292, 4.467], [-5.035, -1.264, 4.47], [-1.272, -3.78, 5.243], [-3.736, -6.28, 5.335], [-3.835, -3.768, 5.326], [-6.355, -6.29, 5.354], [-6.349, -1.284, 5.342], [-6.217, -3.772, 5.322], [-3.712, -1.256, 5.35], [-1.27, -1.268, 5.396], [-8.798, -6.298, 5.411], [-6.28, -5.02, 6.246], [-8.815, -4.944, 6.23], [-1.263, -2.615, 6.237], [-3.789, -5.026, 6.239], [-3.774, -2.514, 6.245], [-3.768, 0.0, 6.261], [-6.282, -2.529, 6.265], [-6.304, -0.067, 6.298], [-3.764, -7.496, 6.291], [-2.523, -4.644, 7.031], [-7.562, -4.537, 7.006], [-5.033, -0.44, 7.083], [-5.037, -5.337, 7.11], [-2.52, -2.917, 7.078], [-5.031, -7.2, 7.116], [-5.044, -2.081, 7.101], [-7.533, -3.026, 7.0], [-7.546, -0.063, 7.146], [-1.282, -1.379, 8.59], [-4.076, -3.537, 8.699], [-6.592, -6.294, 8.7], [-2.176, -6.155, 8.743], [-8.488, -3.924, 11.025], [-3.435, -0.519, 11.103], [-3.449, -6.027, 11.482], [-6.082, -2.118, 11.518], [-7.242, -5.942, 13.294], [-2.196, -2.231, 13.39], [-7.24, -0.277, 13.502], [-4.75, -4.062, 13.385], [-3.513, -5.916, 15.534], [-5.961, -2.21, 15.545], [-3.474, -0.281, 15.524], [-8.487, -4.111, 15.543], [-7.226, -5.967, 17.768], [-2.218, -2.221, 17.709], [-7.273, -0.263, 17.585], [-4.726, -4.089, 17.725]]}}], "notes_on_the_results": {"notes": ["the search could add or remove atoms at the chemical potentials given, as if from a reservoir, and the interface energy includes what that gained; had the two crystals been their only source, with pure elements left over, the same cells would give 5.68 J/m², or less if those elements reacted in turn"]}, "run_times": ["structure search with the learned potential PET-MAD (208 atoms): 1,309 s on 16 vCPUs (AMD EPYC).", "r²SCAN relaxation in our DFT code (208 atoms): 311 s on 16 vCPUs (AMD EPYC).", "r²SCAN single point in our DFT code (208 atoms): 454 s on 16 vCPUs (AMD EPYC)."]}